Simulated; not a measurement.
{"formula": "NdOs4P12", "space_group": "Im-3", "property": "Mössbauer parameters", "of": {"nucleus": "189Os"}, "method": {"name": "r²SCAN", "program": "our DFT code", "known_error": "These runs use's own PAW data, which differ from the ground state's."}, "notes": ["The parameters are for atoms at rest. Velocities are for the γ ray of 36.2 keV. The coupling is eQVzz, for the ground level's tabulated quadrupole moment Q of +860 mb (Stone, IAEA, INDC(NDS)-0833, 2021).", "The isomer shift is against a source of ¹⁸⁹Ir, from the density at the nucleus by a straight line that is fitted to the measured shifts of 5 sites. So few sites, none of them in an alloy, make the known error itself unsure, and three of them are complex ions, which we calculated in salts of our own choice. We haven't compared this nucleus's calculated couplings with measured ones. Any hyperfine field from the 4f moments of Nd is left out.", "Spin–orbit coupling is left out, which can move the gradients at and beside Os. In our tests it moved some heavy elements' by next to nothing, and Bi's in Bi₂Se₃ by over half.", "The remaining notes are on the crystal's structure and ground state.", "Nd is calculated as trivalent, with its 4f electrons held in the core, so their moment and levels are left out. Its PAW file is pslibrary's, regenerated with an added f projector that was set by agreement with VASP.", "The ground state's values with spin–orbit coupling are our DFT code's without it, plus the changes that VASP finds in r²SCAN, since our DFT code can't add it with our PAW files that hold 4f electrons in the core."], "values": {"sites": {"Os": {"isomer_shift_mm_per_s": -0.01, "quadrupole_coupling_mm_per_s": 14.06, "Vzz_1e21_V_per_m2": 19.7, "asymmetry": 0, "Vzz_axis": "along ⟨111⟩"}}}, "structure": {"cell": {"a": 8.099}, "sites": [["Nd", "2a", 0, 0, 0], ["Os", "8c", 0.25, 0.25, 0.25], ["P", "24g", 0, 0.1431, 0.357]], "relaxed_in": "r²SCAN", "starting_structure": "a calculated one from the Materials Project"}, "ground_state": {"method": "r²SCAN", "program": "our DFT code", "energy_above_hull_meV_per_atom": 15, "magnetic_order_without_4f_moments": "none"}, "notes_on_the_results": {"notes": ["By Löwdin's projections in our DFT code, Os's d orbitals hold 7.21 electrons, and dxy + dx²−y² − (dxz + dyz)/2 − dz² is −0.02, with z along the axis of Vzz. These counts move charge from anions to cations, so they compare only between sites with like neighbours, and to about 0.03 electron. A positive imbalance makes Vzz more positive, but uneven p orbitals, which aren't counted, often outweigh it."]}, "run_times": {"this_property": ["Our DFT code, r²SCAN single point with electric field gradients (17 atoms, 9×9×9 k-mesh): 41 s on 4 vCPUs (Intel Xeon).", "Our DFT code, r²SCAN single point with electric field gradients on a coarser k-mesh as a check (17 atoms, 7×7×7 k-mesh): 20 s on 4 vCPUs (Intel Xeon).", "Our DFT code, r²SCAN single point (17 atoms, 7×7×7 k-mesh): 17 s on 4 vCPUs (AMD EPYC).", "Together these used 5.2 vCPU-minutes."]}}